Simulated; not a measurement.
{"material": "amorphous Ti₀.₈Al₀.₂O₁.₃₈N₀.₃₅ on GaN", "family": "amorphous insulators on GaN and silicon carbide", "design": {"channel": "GaN", "host": "Ti", "guest": "Al", "share": 0.2, "nitrogen": 0.2}, "what": "one periodic stack of amorphous Ti₀.₈Al₀.₂O₁.₃₈N₀.₃₅ and GaN(0001), with two interfaces", "formula": "Al9Ga120Ti36H18N137O69", "method": "Quenched from the melt with the learned potential PET-MAD, and partly relaxed in r²SCAN with the channel's inner planes held. The barriers use this stack's line-up, HSE06 edges for the channel, and dielectric-dependent PBE0 edges for the vibrating glass. The channel is two mirrored halves, whose backs are capped with hydrogen and face each other across a gap.", "check_against_measurements": {"summary": "Barriers for holes were compared with 18 photoemission values from three groups, mostly of simple oxides on GaN. A change of insulator within one group's values was 0.63 eV off, against 1.03 eV for predicting no change, but among the metal oxides alone it was hardly better than predicting no change. Barriers for electrons failed the same check (1.6 eV off, no better than no change), and oxynitrides, the interface's own dipole and the other properties are unchecked.", "properties": {"barrier for holes": {"bar": "missed, with an error in a change of 0.63 eV, where 0.5 was allowed and predicting no change gives 1.03", "least_change_taken_as_resolved": "0.65 eV"}}, "failed": {"barrier for electrons": "an error in a change of 1.63 eV, against a bar of 0.50 and 1.60 for predicting no change"}}, "known_limit": "Against 12 measured cases on GaN and SiC, ten of this method's conduction edges were within about 0.8 eV, as often high as low. MgO's was about 3 eV too low, and that of an oxide of Al and Ti 1.5 eV too high. So a change in the barrier for electrons between insulators was no better than predicting none.", "caveats": ["By our own rule, a cell is partly crystallised if its cations' strongest Bragg peak is over half a perfect crystal's. Glassy ones have 0.15 to 0.4 of it, and some lie between.", "The hybrid's gaps of these glasses can miss those of real films by about 2 eV either way. Silica's is 9.9 eV against a measured 8.9 (Afanas'ev and Stesmans, 2000), and MgO's barriers on GaN are 2.3 eV for holes and 0.1 for electrons, against a measured 1.2 and 2.8 (Supardan and colleagues, 2019)."], "why_null": "On GaN, this method put the conduction edge about 3 eV too low for MgO, and 1.5 eV too high for an oxide of Al and Ti, so it gives no barrier for electrons for insulators like those.", "against_photoemission": "This very pair wasn't compared. In the check's TiO₂ on GaN, the insulator's conduction edge over the channel's valence edge is 0.53 eV above one group's measured value, and the barrier for holes is 0.34 eV above one group's measured value. Nitrogen moves the valence edge, and this design may miss by another amount.", "quench_ps": 14.4, "partly_crystallised": false, "strongest_bragg_peak_of_the_cations": 0.244, "barriers_ev": {"electrons": null, "holes": 0.387}, "r2scan_gap_at_one_k_point_ev": 2.339, "largest_force_left_ev_angstrom": 0.297, "structure_from_learned_potential": {"lattice_angstrom": [[9.567, 5.524, 0.0], [-9.567, 5.524, 0.0], [0.0, 0.0, 46.131]], "sites_fractional": [["Ga", 0.9972, 0.5072, 0.6101], ["Ga", 0.1649, 0.8352, 0.6086], ["Ga", 0.9967, 0.0024, 0.6078], ["Ga", 0.159, 0.3344, 0.6063], ["Ga", 0.3297, 0.6688, 0.6074], ["Ga", 0.3267, 0.1676, 0.6079], ["Ga", 0.494, 0.5005, 0.6061], ["Ga", 0.6683, 0.8361, 0.6071], ["Ga", 0.4985, 0.0012, 0.6073], ["Ga", 0.6631, 0.3402, 0.6095], ["Ga", 0.8321, 0.6674, 0.6098], ["Ga", 0.8298, 0.168, 0.6066], ["N", 0.1632, 0.6689, 0.594], ["N", 0.3315, 0.0018, 0.5949], ["N", 0.1612, 0.1687, 0.5935], ["N", 0.3282, 0.5017, 0.5939], ["N", 0.4998, 0.8343, 0.5939], ["N", 0.4941, 0.3327, 0.5941], ["N", 0.6649, 0.6666, 0.5946], ["N", 0.8328, 0.0036, 0.5929], ["N", 0.6624, 0.1718, 0.595], ["N", 0.8302, 0.5022, 0.5945], ["N", 0.9983, 0.8347, 0.5946], ["N", 0.9945, 0.3388, 0.594], ["Ga", 0.1655, 0.6665, 0.552], ["Ga", 0.3327, 0.9999, 0.5521], ["Ga", 0.1657, 0.1666, 0.5516], ["Ga", 0.3326, 0.5004, 0.5515], ["Ga", 0.5001, 0.8332, 0.5517], ["Ga", 0.4996, 0.3328, 0.5519], ["Ga", 0.6674, 0.6669, 0.552], ["Ga", 0.8339, 0.0006, 0.5513], ["Ga", 0.6661, 0.1679, 0.5522], ["Ga", 0.8333, 0.5003, 0.5525], ["Ga", 0.9997, 0.8331, 0.5523], ["Ga", 0.9992, 0.3347, 0.5519], ["N", 0.0, 0.5, 0.538], ["N", 0.1667, 0.8333, 0.538], ["N", 0.0, 0.0, 0.538], ["N", 0.1667, 0.3333, 0.538], ["N", 0.3333, 0.6667, 0.538], ["N", 0.3333, 0.1667, 0.538], ["N", 0.5, 0.5, 0.538], ["N", 0.6667, 0.8333, 0.538], ["N", 0.5, 0.0, 0.538], ["N", 0.6667, 0.3333, 0.538], ["N", 0.8333, 0.6667, 0.538], ["N", 0.8333, 0.1667, 0.538], ["Ga", 0.0, 0.5, 0.4956], ["Ga", 0.1667, 0.8333, 0.4956], ["Ga", 0.0, 0.0, 0.4956], ["Ga", 0.1667, 0.3333, 0.4956], ["Ga", 0.3333, 0.6667, 0.4956], ["Ga", 0.3333, 0.1667, 0.4956], ["Ga", 0.5, 0.5, 0.4956], ["Ga", 0.6667, 0.8333, 0.4956], ["Ga", 0.5, 0.0, 0.4956], ["Ga", 0.6667, 0.3333, 0.4956], ["Ga", 0.8333, 0.6667, 0.4956], ["Ga", 0.8333, 0.1667, 0.4956], ["N", 0.1667, 0.6667, 0.4817], ["N", 0.3333, 1.0, 0.4817], ["N", 0.1667, 0.1667, 0.4817], ["N", 0.3333, 0.5, 0.4817], ["N", 0.5, 0.8333, 0.4817], ["N", 0.5, 0.3333, 0.4817], ["N", 0.6667, 0.6667, 0.4817], ["N", 0.8333, 1.0, 0.4817], ["N", 0.6667, 0.1667, 0.4817], ["N", 0.8333, 0.5, 0.4817], ["N", 0.0, 0.8333, 0.4817], ["N", 1.0, 0.3333, 0.4817], ["Ga", 0.1667, 0.6667, 0.4393], ["Ga", 0.3333, 1.0, 0.4393], ["Ga", 0.1667, 0.1667, 0.4393], ["Ga", 0.3333, 0.5, 0.4393], ["Ga", 0.5, 0.8333, 0.4393], ["Ga", 0.5, 0.3333, 0.4393], ["Ga", 0.6667, 0.6667, 0.4393], ["Ga", 0.8333, 1.0, 0.4393], ["Ga", 0.6667, 0.1667, 0.4393], ["Ga", 0.8333, 0.5, 0.4393], ["Ga", 0.0, 0.8333, 0.4393], ["Ga", 1.0, 0.3333, 0.4393], ["N", 0.0, 0.5, 0.4254], ["N", 0.1667, 0.8333, 0.4254], ["N", 0.0, 0.0, 0.4254], ["N", 0.1667, 0.3333, 0.4254], ["N", 0.3333, 0.6667, 0.4254], ["N", 0.3333, 0.1667, 0.4254], ["N", 0.5, 0.5, 0.4254], ["N", 0.6667, 0.8333, 0.4254], ["N", 0.5, 0.0, 0.4254], ["N", 0.6667, 0.3333, 0.4254], ["N", 0.8333, 0.6667, 0.4254], ["N", 0.8333, 0.1667, 0.4254], ["Ga", 0.0, 0.5, 0.383], ["Ga", 0.1667, 0.8333, 0.383], ["Ga", 0.0, 0.0, 0.383], ["Ga", 0.1667, 0.3333, 0.383], ["Ga", 0.3333, 0.6667, 0.383], ["Ga", 0.3333, 0.1667, 0.383], ["Ga", 0.5, 0.5, 0.383], ["Ga", 0.6667, 0.8333, 0.383], ["Ga", 0.5, 0.0, 0.383], ["Ga", 0.6667, 0.3333, 0.383], ["Ga", 0.8333, 0.6667, 0.383], ["Ga", 0.8333, 0.1667, 0.383], ["N", 0.1667, 0.6667, 0.3691], ["N", 0.3333, 1.0, 0.3691], ["N", 0.1667, 0.1667, 0.3691], ["N", 0.3333, 0.5, 0.3691], ["N", 0.5, 0.8333, 0.3691], ["N", 0.5, 0.3333, 0.3691], ["N", 0.6667, 0.6667, 0.3691], ["N", 0.8333, 1.0, 0.3691], ["N", 0.6667, 0.1667, 0.3691], ["N", 0.8333, 0.5, 0.3691], ["N", 0.0, 0.8333, 0.3691], ["N", 1.0, 0.3333, 0.3691], ["H", 0.3333, 1.0, 0.347], ["H", 0.1667, 0.1667, 0.347], ["H", 0.3333, 0.5, 0.347], ["H", 0.5, 0.8333, 0.347], ["H", 0.6667, 0.6667, 0.347], ["H", 0.6667, 0.1667, 0.347], ["H", 0.8333, 0.5, 0.347], ["H", 0.0, 0.8333, 0.347], ["H", 1.0, 0.3333, 0.347], ["Ga", 0.0068, 0.5065, 0.0001], ["Ga", 0.1683, 0.8365, 0.0041], ["Ga", 0.0042, 0.0054, 0.9995], ["Ga", 0.1674, 0.3372, 0.9994], ["Ga", 0.3378, 0.6688, 0.0007], ["Ga", 0.3354, 0.1684, 0.0011], ["Ga", 0.5023, 0.5032, 0.9996], ["Ga", 0.6732, 0.8351, 0.997], ["Ga", 0.5043, 0.0032, 0.0016], ["Ga", 0.6729, 0.3373, 0.9985], ["Ga", 0.837, 0.6709, 0.0008], ["Ga", 0.8355, 0.1682, 0.9998], ["N", 0.1723, 0.6695, 0.0147], ["N", 0.3378, 0.0025, 0.0153], ["N", 0.1688, 0.1718, 0.014], ["N", 0.3345, 0.5013, 0.0139], ["N", 0.5066, 0.8345, 0.013], ["N", 0.5047, 0.3366, 0.0126], ["N", 0.6694, 0.6688, 0.0136], ["N", 0.835, 0.001, 0.0134], ["N", 0.6711, 0.1719, 0.0138], ["N", 0.8386, 0.5047, 0.0137], ["N", 0.001, 0.8371, 0.0151], ["N", 0.0007, 0.3379, 0.0138], ["Ga", 0.1673, 0.6661, 0.0569], ["Ga", 0.3345, 0.0008, 0.0571], ["Ga", 0.1664, 0.1673, 0.0561], ["Ga", 0.3332, 0.4997, 0.0561], ["Ga", 0.5017, 0.8333, 0.0558], ["Ga", 0.5013, 0.3342, 0.0556], ["Ga", 0.667, 0.6674, 0.0559], ["Ga", 0.8331, 0.9995, 0.0557], ["Ga", 0.6681, 0.1682, 0.0561], ["Ga", 0.8341, 0.5005, 0.056], ["Ga", 0.9993, 0.8338, 0.0569], ["Ga", 0.0001, 0.3338, 0.056], ["N", 0.0, 0.5, 0.0702], ["N", 0.1667, 0.8333, 0.0702], ["N", 0.0, 0.0, 0.0702], ["N", 0.1667, 0.3333, 0.0702], ["N", 0.3333, 0.6667, 0.0702], ["N", 0.3333, 0.1667, 0.0702], ["N", 0.5, 0.5, 0.0702], ["N", 0.6667, 0.8333, 0.0702], ["N", 0.5, 0.0, 0.0702], ["N", 0.6667, 0.3333, 0.0702], ["N", 0.8333, 0.6667, 0.0702], ["N", 0.8333, 0.1667, 0.0702], ["Ga", 0.0, 0.5, 0.1126], ["Ga", 0.1667, 0.8333, 0.1126], ["Ga", 0.0, 0.0, 0.1126], ["Ga", 0.1667, 0.3333, 0.1126], ["Ga", 0.3333, 0.6667, 0.1126], ["Ga", 0.3333, 0.1667, 0.1126], ["Ga", 0.5, 0.5, 0.1126], ["Ga", 0.6667, 0.8333, 0.1126], ["Ga", 0.5, 0.0, 0.1126], ["Ga", 0.6667, 0.3333, 0.1126], ["Ga", 0.8333, 0.6667, 0.1126], ["Ga", 0.8333, 0.1667, 0.1126], ["N", 0.1667, 0.6667, 0.1265], ["N", 0.3333, 1.0, 0.1265], ["N", 0.1667, 0.1667, 0.1265], ["N", 0.3333, 0.5, 0.1265], ["N", 0.5, 0.8333, 0.1265], ["N", 0.5, 0.3333, 0.1265], ["N", 0.6667, 0.6667, 0.1265], ["N", 0.8333, 1.0, 0.1265], ["N", 0.6667, 0.1667, 0.1265], ["N", 0.8333, 0.5, 0.1265], ["N", 0.0, 0.8333, 0.1265], ["N", 1.0, 0.3333, 0.1265], ["Ga", 0.1667, 0.6667, 0.1689], ["Ga", 0.3333, 1.0, 0.1689], ["Ga", 0.1667, 0.1667, 0.1689], ["Ga", 0.3333, 0.5, 0.1689], ["Ga", 0.5, 0.8333, 0.1689], ["Ga", 0.5, 0.3333, 0.1689], ["Ga", 0.6667, 0.6667, 0.1689], ["Ga", 0.8333, 1.0, 0.1689], ["Ga", 0.6667, 0.1667, 0.1689], ["Ga", 0.8333, 0.5, 0.1689], ["Ga", 0.0, 0.8333, 0.1689], ["Ga", 1.0, 0.3333, 0.1689], ["N", 0.0, 0.5, 0.1828], ["N", 0.1667, 0.8333, 0.1828], ["N", 0.0, 0.0, 0.1828], ["N", 0.1667, 0.3333, 0.1828], ["N", 0.3333, 0.6667, 0.1828], ["N", 0.3333, 0.1667, 0.1828], ["N", 0.5, 0.5, 0.1828], ["N", 0.6667, 0.8333, 0.1828], ["N", 0.5, 0.0, 0.1828], ["N", 0.6667, 0.3333, 0.1828], ["N", 0.8333, 0.6667, 0.1828], ["N", 0.8333, 0.1667, 0.1828], ["Ga", 0.0, 0.5, 0.2252], ["Ga", 0.1667, 0.8333, 0.2252], ["Ga", 0.0, 0.0, 0.2252], ["Ga", 0.1667, 0.3333, 0.2252], ["Ga", 0.3333, 0.6667, 0.2252], ["Ga", 0.3333, 0.1667, 0.2252], ["Ga", 0.5, 0.5, 0.2252], ["Ga", 0.6667, 0.8333, 0.2252], ["Ga", 0.5, 0.0, 0.2252], ["Ga", 0.6667, 0.3333, 0.2252], ["Ga", 0.8333, 0.6667, 0.2252], ["Ga", 0.8333, 0.1667, 0.2252], ["N", 0.1667, 0.6667, 0.2391], ["N", 0.3333, 1.0, 0.2391], ["N", 0.1667, 0.1667, 0.2391], ["N", 0.3333, 0.5, 0.2391], ["N", 0.5, 0.8333, 0.2391], ["N", 0.5, 0.3333, 0.2391], ["N", 0.6667, 0.6667, 0.2391], ["N", 0.8333, 1.0, 0.2391], ["N", 0.6667, 0.1667, 0.2391], ["N", 0.8333, 0.5, 0.2391], ["N", 0.0, 0.8333, 0.2391], ["N", 1.0, 0.3333, 0.2391], ["H", 0.3333, 1.0, 0.2612], ["H", 0.1667, 0.1667, 0.2612], ["H", 0.3333, 0.5, 0.2612], ["H", 0.5, 0.8333, 0.2612], ["H", 0.6667, 0.6667, 0.2612], ["H", 0.6667, 0.1667, 0.2612], ["H", 0.8333, 0.5, 0.2612], ["H", 0.0, 0.8333, 0.2612], ["H", 1.0, 0.3333, 0.2612], ["O", 0.9435, 0.8593, 0.7463], ["O", 0.0499, 0.4138, 0.8555], ["O", 0.9972, 0.6605, 0.8172], ["Ti", 0.7903, 0.1474, 0.7259], ["O", 0.8994, 0.7408, 0.8606], ["Ti", 0.5972, 0.1166, 0.8685], ["O", 0.8754, 0.5676, 0.9052], ["O", 0.4878, 0.2693, 0.7491], ["Ti", 0.8381, 0.6361, 0.8294], ["O", 0.8341, 0.9236, 0.9039], ["Ti", 0.6851, 0.3592, 0.763], ["O", 0.3116, 0.1321, 0.9625], ["N", 0.298, 0.0452, 0.703], ["O", 0.2028, 0.3342, 0.8265], ["O", 0.2122, 0.8452, 0.8663], ["O", 0.2147, 0.0569, 0.7549], ["O", 0.1733, 0.831, 0.6497], ["Ti", 0.4559, 0.6241, 0.9346], ["N", 0.6029, 0.2039, 0.7941], ["Ti", 0.3408, 0.8211, 0.6693], ["Ti", 0.2538, 0.9065, 0.7337], ["Ti", 0.0196, 0.7291, 0.8878], ["Ti", 0.3608, 0.6769, 0.7824], ["Ti", 0.1327, 0.3164, 0.7236], ["O", 0.0781, 0.7065, 0.7592], ["O", 0.4888, 0.5286, 0.9607], ["N", 0.6905, 0.9761, 0.8096], ["O", 0.4674, 0.1659, 0.8527], ["Al", 0.0338, 0.5796, 0.7883], ["Ti", 0.8261, 0.9454, 0.8237], ["O", 0.9946, 0.9862, 0.648], ["Ti", 0.144, 0.1542, 0.826], ["O", 0.6677, 0.6731, 0.6916], ["O", 0.5424, 0.4486, 0.7966], ["N", 0.9555, 0.0852, 0.8509], ["Ti", 0.5318, 0.8272, 0.8302], ["N", 0.4899, 0.9234, 0.8597], ["O", 0.024, 0.5501, 0.959], ["O", 0.7747, 0.9389, 0.6993], ["O", 0.3845, 0.688, 0.744], ["O", 0.1828, 0.5634, 0.8004], ["Ti", 0.1662, 0.0421, 0.6744], ["O", 0.6459, 0.3826, 0.6481], ["O", 0.8549, 0.1652, 0.9602], ["O", 0.5277, 0.0143, 0.9624], ["N", 0.8397, 0.6722, 0.6514], ["O", 0.1526, 0.6546, 0.9042], ["Ti", 0.2943, 0.3716, 0.6722], ["Ti", 0.1841, 0.9955, 0.9412], ["O", 0.4178, 0.846, 0.8], ["O", 0.8794, 0.4123, 0.7917], ["N", 0.4009, 0.986, 0.7587], ["O", 0.1373, 0.3406, 0.6465], ["O", 0.1739, 0.0607, 0.8566], ["Ti", 0.5666, 0.0207, 0.7805], ["O", 0.5051, 0.9817, 0.6477], ["O", 0.7129, 0.3694, 0.9591], ["O", 0.0053, 0.0381, 0.797], ["Ti", 0.4977, 0.3397, 0.8297], ["O", 0.2478, 0.3006, 0.7475], ["O", 0.7111, 0.4367, 0.8348], ["Ti", 0.6617, 0.9919, 0.6681], ["Al", 0.3904, 0.1379, 0.7767], ["O", 0.3353, 0.4992, 0.9099], ["Al", 0.9248, 0.6884, 0.7419], ["N", 0.7803, 0.307, 0.7378], ["O", 0.1603, 0.8305, 0.9638], ["O", 0.0047, 0.8557, 0.6909], ["O", 0.0395, 0.1917, 0.9021], ["Ti", 0.5079, 0.9962, 0.9253], ["O", 0.8433, 0.6717, 0.9592], ["N", 0.765, 0.5605, 0.7613], ["O", 0.4714, 0.8072, 0.9117], ["Ti", 0.0041, 0.6695, 0.6705], ["Ti", 0.863, 0.8428, 0.94], ["Al", 0.7593, 0.3165, 0.8188], ["Ti", 0.0314, 0.0336, 0.8861], ["O", 0.509, 0.1386, 0.9018], ["N", 0.0105, 0.9848, 0.9587], ["O", 0.7738, 0.2298, 0.8504], ["O", 0.9258, 0.5873, 0.709], ["O", 0.4904, 0.6604, 0.8015], ["N", 0.3513, 0.6365, 0.8556], ["Ti", 0.6522, 0.6237, 0.7795], ["Ti", 0.9976, 0.2613, 0.9371], ["O", 0.6806, 0.1165, 0.6946], ["O", 0.1448, 0.3505, 0.9602], ["O", 0.3272, 0.1875, 0.808], ["N", 0.9913, 0.5097, 0.6521], ["O", 0.3332, 0.6782, 0.9591], ["Ti", 0.3408, 0.2201, 0.7211], ["Ti", 0.325, 0.7688, 0.8792], ["O", 0.4721, 0.4947, 0.6468], ["O", 0.9259, 0.334, 0.9091], ["O", 0.7823, 0.7485, 0.8076], ["O", 0.9589, 0.3124, 0.6981], ["Al", 0.94, 0.4386, 0.7201], ["N", 0.2287, 0.7545, 0.7031], ["Ti", 0.2106, 0.7252, 0.9405], ["O", 0.0989, 0.4807, 0.7382], ["Al", 0.2029, 0.4913, 0.8347], ["O", 0.5094, 0.8319, 0.69], ["O", 0.9646, 0.1438, 0.7396], ["O", 0.3203, 0.6836, 0.647], ["Al", 0.2487, 0.6114, 0.7185], ["O", 0.585, 0.6706, 0.8998], ["O", 0.6828, 0.8275, 0.8529], ["Ti", 0.0337, 0.0343, 0.7573], ["Ti", 0.8547, 0.5194, 0.9427], ["O", 0.2322, 0.1113, 0.9065], ["O", 0.6948, 0.8202, 0.9568], ["O", 0.7094, 0.8688, 0.6461], ["Ti", 0.6572, 0.8659, 0.8911], ["O", 0.6661, 0.0107, 0.7499], ["N", 0.2673, 0.4758, 0.6978], ["O", 0.6799, 0.051, 0.8989], ["O", 0.4624, 0.4335, 0.856], ["Al", 0.9777, 0.3344, 0.6603], ["Ti", 0.6085, 0.4927, 0.6696], ["Ti", 0.6206, 0.7832, 0.7137], ["O", 0.2881, 0.1601, 0.6468], ["N", 0.0234, 0.8649, 0.9098], ["Al", 0.4348, 0.5497, 0.8776], ["O", 0.4628, 0.369, 0.6945], ["Ti", 0.3142, 0.04, 0.8828], ["Ti", 0.9401, 0.2616, 0.8748], ["N", 0.3096, 0.9148, 0.9188], ["Ti", 0.8497, 0.8334, 0.6704], ["O", 0.8323, 0.1735, 0.6467], ["O", 0.6356, 0.7204, 0.7492], ["N", 0.1779, 0.2021, 0.6954]]}, "structure_after_r2scan": {"lattice_angstrom": [[9.567, 5.524, 0.0], [-9.567, 5.524, 0.0], [0.0, 0.0, 46.131]], "sites_fractional": [["Ga", 0.0005, 0.5048, 0.6099], ["Ga", 0.1677, 0.834, 0.6087], ["Ga", 0.9999, 0.0018, 0.608], ["Ga", 0.1617, 0.333, 0.6063], ["Ga", 0.3331, 0.6689, 0.6074], ["Ga", 0.3309, 0.1676, 0.6072], ["Ga", 0.499, 0.5007, 0.6059], ["Ga", 0.6723, 0.8367, 0.6079], ["Ga", 0.5028, 0.0012, 0.608], ["Ga", 0.667, 0.3386, 0.609], ["Ga", 0.8358, 0.6668, 0.6108], ["Ga", 0.8352, 0.169, 0.608], ["N", 0.1665, 0.6685, 0.594], ["N", 0.335, 0.0008, 0.595], ["N", 0.1643, 0.1677, 0.5934], ["N", 0.3318, 0.5013, 0.5941], ["N", 0.5037, 0.8345, 0.5942], ["N", 0.4984, 0.333, 0.5938], ["N", 0.6695, 0.6679, 0.595], ["N", 0.836, 0.0039, 0.5935], ["N", 0.6669, 0.1706, 0.5953], ["N", 0.8342, 0.5026, 0.5946], ["N", 0.0009, 0.8337, 0.5949], ["N", 0.9982, 0.338, 0.5938], ["Ga", 0.1659, 0.6665, 0.5521], ["Ga", 0.3333, 0.9996, 0.5522], ["Ga", 0.1658, 0.1664, 0.5516], ["Ga", 0.3329, 0.5003, 0.5517], ["Ga", 0.5008, 0.8335, 0.552], ["Ga", 0.5001, 0.3329, 0.5517], ["Ga", 0.6684, 0.6675, 0.5523], ["Ga", 0.8342, 0.0009, 0.5517], ["Ga", 0.6669, 0.1677, 0.5525], ["Ga", 0.8339, 0.5009, 0.5526], ["Ga", 0.9998, 0.8328, 0.5525], ["Ga", 0.9993, 0.3344, 0.5519], ["N", 0.0, 0.5, 0.538], ["N", 0.1667, 0.8333, 0.538], ["N", 0.0, 0.0, 0.538], ["N", 0.1667, 0.3333, 0.538], ["N", 0.3333, 0.6667, 0.538], ["N", 0.3333, 0.1667, 0.538], ["N", 0.5, 0.5, 0.538], ["N", 0.6667, 0.8333, 0.538], ["N", 0.5, 0.0, 0.538], ["N", 0.6667, 0.3333, 0.538], ["N", 0.8333, 0.6667, 0.538], ["N", 0.8333, 0.1667, 0.538], ["Ga", 0.0, 0.5, 0.4956], ["Ga", 0.1667, 0.8333, 0.4956], ["Ga", 0.0, 0.0, 0.4956], ["Ga", 0.1667, 0.3333, 0.4956], ["Ga", 0.3333, 0.6667, 0.4956], ["Ga", 0.3333, 0.1667, 0.4956], ["Ga", 0.5, 0.5, 0.4956], ["Ga", 0.6667, 0.8333, 0.4956], ["Ga", 0.5, 0.0, 0.4956], ["Ga", 0.6667, 0.3333, 0.4956], ["Ga", 0.8333, 0.6667, 0.4956], ["Ga", 0.8333, 0.1667, 0.4956], ["N", 0.1667, 0.6667, 0.4817], ["N", 0.3333, 1.0, 0.4817], ["N", 0.1667, 0.1667, 0.4817], ["N", 0.3333, 0.5, 0.4817], ["N", 0.5, 0.8333, 0.4817], ["N", 0.5, 0.3333, 0.4817], ["N", 0.6667, 0.6667, 0.4817], ["N", 0.8333, 1.0, 0.4817], ["N", 0.6667, 0.1667, 0.4817], ["N", 0.8333, 0.5, 0.4817], ["N", 0.0, 0.8333, 0.4817], ["N", 1.0, 0.3333, 0.4817], ["Ga", 0.1667, 0.6667, 0.4393], ["Ga", 0.3333, 1.0, 0.4393], ["Ga", 0.1667, 0.1667, 0.4393], ["Ga", 0.3333, 0.5, 0.4393], ["Ga", 0.5, 0.8333, 0.4393], ["Ga", 0.5, 0.3333, 0.4393], ["Ga", 0.6667, 0.6667, 0.4393], ["Ga", 0.8333, 1.0, 0.4393], ["Ga", 0.6667, 0.1667, 0.4393], ["Ga", 0.8333, 0.5, 0.4393], ["Ga", 0.0, 0.8333, 0.4393], ["Ga", 1.0, 0.3333, 0.4393], ["N", 0.0, 0.5, 0.4254], ["N", 0.1667, 0.8333, 0.4254], ["N", 0.0, 0.0, 0.4254], ["N", 0.1667, 0.3333, 0.4254], ["N", 0.3333, 0.6667, 0.4254], ["N", 0.3333, 0.1667, 0.4254], ["N", 0.5, 0.5, 0.4254], ["N", 0.6667, 0.8333, 0.4254], ["N", 0.5, 0.0, 0.4254], ["N", 0.6667, 0.3333, 0.4254], ["N", 0.8333, 0.6667, 0.4254], ["N", 0.8333, 0.1667, 0.4254], ["Ga", 0.0, 0.5, 0.383], ["Ga", 0.1667, 0.8333, 0.383], ["Ga", 0.0, 0.0, 0.383], ["Ga", 0.1667, 0.3333, 0.383], ["Ga", 0.3333, 0.6667, 0.383], ["Ga", 0.3333, 0.1667, 0.383], ["Ga", 0.5, 0.5, 0.383], ["Ga", 0.6667, 0.8333, 0.383], ["Ga", 0.5, 0.0, 0.383], ["Ga", 0.6667, 0.3333, 0.383], ["Ga", 0.8333, 0.6667, 0.383], ["Ga", 0.8333, 0.1667, 0.383], ["N", 0.1667, 0.6667, 0.3691], ["N", 0.3333, 1.0, 0.3691], ["N", 0.1667, 0.1667, 0.3691], ["N", 0.3333, 0.5, 0.3691], ["N", 0.5, 0.8333, 0.3691], ["N", 0.5, 0.3333, 0.3691], ["N", 0.6667, 0.6667, 0.3691], ["N", 0.8333, 1.0, 0.3691], ["N", 0.6667, 0.1667, 0.3691], ["N", 0.8333, 0.5, 0.3691], ["N", 0.0, 0.8333, 0.3691], ["N", 1.0, 0.3333, 0.3691], ["H", 0.3333, 1.0, 0.347], ["H", 0.1667, 0.1667, 0.347], ["H", 0.3333, 0.5, 0.347], ["H", 0.5, 0.8333, 0.347], ["H", 0.6667, 0.6667, 0.347], ["H", 0.6667, 0.1667, 0.347], ["H", 0.8333, 0.5, 0.347], ["H", 0.0, 0.8333, 0.347], ["H", 1.0, 0.3333, 0.347], ["Ga", 0.0021, 0.5019, 0.0007], ["Ga", 0.1651, 0.833, 0.0034], ["Ga", 0.0001, 0.0022, 0.9976], ["Ga", 0.1625, 0.3309, 0.999], ["Ga", 0.3335, 0.6639, 0.0007], ["Ga", 0.3309, 0.1627, 0.0005], ["Ga", 0.4981, 0.4989, 0.9997], ["Ga", 0.6704, 0.8317, 0.9983], ["Ga", 0.5008, 0.9978, 0.001], ["Ga", 0.6676, 0.3319, 0.9994], ["Ga", 0.8329, 0.6669, 0.0014], ["Ga", 0.832, 0.1634, 0.0001], ["N", 0.1689, 0.6662, 0.0147], ["N", 0.3351, 0.998, 0.015], ["N", 0.1651, 0.1664, 0.0136], ["N", 0.3296, 0.4962, 0.0137], ["N", 0.5024, 0.8294, 0.0132], ["N", 0.4996, 0.3316, 0.0126], ["N", 0.6651, 0.6638, 0.014], ["N", 0.8334, 0.9975, 0.0138], ["N", 0.6668, 0.1663, 0.0138], ["N", 0.8344, 0.5006, 0.0141], ["N", 0.9981, 0.8352, 0.0144], ["N", 0.9977, 0.3338, 0.0138], ["Ga", 0.167, 0.6661, 0.0568], ["Ga", 0.3342, 0.0003, 0.0568], ["Ga", 0.1657, 0.1664, 0.0558], ["Ga", 0.3324, 0.4989, 0.056], ["Ga", 0.501, 0.8327, 0.0559], ["Ga", 0.5001, 0.3333, 0.0557], ["Ga", 0.6663, 0.6667, 0.0561], ["Ga", 0.8336, 0.9993, 0.0558], ["Ga", 0.6672, 0.167, 0.0561], ["Ga", 0.8335, 0.5001, 0.0563], ["Ga", 0.9991, 0.8343, 0.0564], ["Ga", 0.9998, 0.3332, 0.056], ["N", 0.0, 0.5, 0.0702], ["N", 0.1667, 0.8333, 0.0702], ["N", 0.0, 0.0, 0.0702], ["N", 0.1667, 0.3333, 0.0702], ["N", 0.3333, 0.6667, 0.0702], ["N", 0.3333, 0.1667, 0.0702], ["N", 0.5, 0.5, 0.0702], ["N", 0.6667, 0.8333, 0.0702], ["N", 0.5, 0.0, 0.0702], ["N", 0.6667, 0.3333, 0.0702], ["N", 0.8333, 0.6667, 0.0702], ["N", 0.8333, 0.1667, 0.0702], ["Ga", 0.0, 0.5, 0.1126], ["Ga", 0.1667, 0.8333, 0.1126], ["Ga", 0.0, 0.0, 0.1126], ["Ga", 0.1667, 0.3333, 0.1126], ["Ga", 0.3333, 0.6667, 0.1126], ["Ga", 0.3333, 0.1667, 0.1126], ["Ga", 0.5, 0.5, 0.1126], ["Ga", 0.6667, 0.8333, 0.1126], ["Ga", 0.5, 0.0, 0.1126], ["Ga", 0.6667, 0.3333, 0.1126], ["Ga", 0.8333, 0.6667, 0.1126], ["Ga", 0.8333, 0.1667, 0.1126], ["N", 0.1667, 0.6667, 0.1265], ["N", 0.3333, 1.0, 0.1265], ["N", 0.1667, 0.1667, 0.1265], ["N", 0.3333, 0.5, 0.1265], ["N", 0.5, 0.8333, 0.1265], ["N", 0.5, 0.3333, 0.1265], ["N", 0.6667, 0.6667, 0.1265], ["N", 0.8333, 1.0, 0.1265], ["N", 0.6667, 0.1667, 0.1265], ["N", 0.8333, 0.5, 0.1265], ["N", 0.0, 0.8333, 0.1265], ["N", 1.0, 0.3333, 0.1265], ["Ga", 0.1667, 0.6667, 0.1689], ["Ga", 0.3333, 1.0, 0.1689], ["Ga", 0.1667, 0.1667, 0.1689], ["Ga", 0.3333, 0.5, 0.1689], ["Ga", 0.5, 0.8333, 0.1689], ["Ga", 0.5, 0.3333, 0.1689], ["Ga", 0.6667, 0.6667, 0.1689], ["Ga", 0.8333, 1.0, 0.1689], ["Ga", 0.6667, 0.1667, 0.1689], ["Ga", 0.8333, 0.5, 0.1689], ["Ga", 0.0, 0.8333, 0.1689], ["Ga", 1.0, 0.3333, 0.1689], ["N", 0.0, 0.5, 0.1828], ["N", 0.1667, 0.8333, 0.1828], ["N", 0.0, 0.0, 0.1828], ["N", 0.1667, 0.3333, 0.1828], ["N", 0.3333, 0.6667, 0.1828], ["N", 0.3333, 0.1667, 0.1828], ["N", 0.5, 0.5, 0.1828], ["N", 0.6667, 0.8333, 0.1828], ["N", 0.5, 0.0, 0.1828], ["N", 0.6667, 0.3333, 0.1828], ["N", 0.8333, 0.6667, 0.1828], ["N", 0.8333, 0.1667, 0.1828], ["Ga", 0.0, 0.5, 0.2252], ["Ga", 0.1667, 0.8333, 0.2252], ["Ga", 0.0, 0.0, 0.2252], ["Ga", 0.1667, 0.3333, 0.2252], ["Ga", 0.3333, 0.6667, 0.2252], ["Ga", 0.3333, 0.1667, 0.2252], ["Ga", 0.5, 0.5, 0.2252], ["Ga", 0.6667, 0.8333, 0.2252], ["Ga", 0.5, 0.0, 0.2252], ["Ga", 0.6667, 0.3333, 0.2252], ["Ga", 0.8333, 0.6667, 0.2252], ["Ga", 0.8333, 0.1667, 0.2252], ["N", 0.1667, 0.6667, 0.2391], ["N", 0.3333, 1.0, 0.2391], ["N", 0.1667, 0.1667, 0.2391], ["N", 0.3333, 0.5, 0.2391], ["N", 0.5, 0.8333, 0.2391], ["N", 0.5, 0.3333, 0.2391], ["N", 0.6667, 0.6667, 0.2391], ["N", 0.8333, 1.0, 0.2391], ["N", 0.6667, 0.1667, 0.2391], ["N", 0.8333, 0.5, 0.2391], ["N", 0.0, 0.8333, 0.2391], ["N", 1.0, 0.3333, 0.2391], ["H", 0.3333, 1.0, 0.2612], ["H", 0.1667, 0.1667, 0.2612], ["H", 0.3333, 0.5, 0.2612], ["H", 0.5, 0.8333, 0.2612], ["H", 0.6667, 0.6667, 0.2612], ["H", 0.6667, 0.1667, 0.2612], ["H", 0.8333, 0.5, 0.2612], ["H", 0.0, 0.8333, 0.2612], ["H", 1.0, 0.3333, 0.2612], ["O", 0.9817, 0.8167, 0.7466], ["O", 0.026, 0.3583, 0.8544], ["O", 0.9693, 0.606, 0.8193], ["Ti", 0.8142, 0.1398, 0.7269], ["O", 0.8725, 0.6938, 0.8612], ["Ti", 0.5729, 0.0568, 0.8675], ["O", 0.8612, 0.5304, 0.9064], ["O", 0.4988, 0.238, 0.7482], ["Ti", 0.808, 0.5816, 0.8309], ["O", 0.8018, 0.8681, 0.9021], ["Ti", 0.692, 0.3214, 0.7632], ["O", 0.2989, 0.1132, 0.9625], ["N", 0.3141, 0.0402, 0.7005], ["O", 0.1811, 0.2763, 0.8263], ["O", 0.1916, 0.7995, 0.8662], ["O", 0.2166, 0.059, 0.7533], ["O", 0.1768, 0.8288, 0.6498], ["Ti", 0.419, 0.5812, 0.9332], ["N", 0.5779, 0.1481, 0.7933], ["Ti", 0.3447, 0.8262, 0.6687], ["Ti", 0.2425, 0.8986, 0.7284], ["Ti", 0.0011, 0.6927, 0.8879], ["Ti", 0.3289, 0.6164, 0.7752], ["Ti", 0.1656, 0.3159, 0.7225], ["O", 0.0138, 0.5797, 0.7588], ["O", 0.4771, 0.5127, 0.9607], ["N", 0.6547, 0.9142, 0.807], ["O", 0.4445, 0.1104, 0.852], ["Al", 0.0025, 0.511, 0.7935], ["Ti", 0.7956, 0.8895, 0.8218], ["O", 0.0017, 0.9841, 0.648], ["Ti", 0.1426, 0.1032, 0.8219], ["O", 0.6725, 0.6694, 0.6936], ["O", 0.5368, 0.4155, 0.8006], ["N", 0.9035, 0.0188, 0.8509], ["Ti", 0.4962, 0.7649, 0.8261], ["N", 0.4671, 0.8638, 0.8577], ["O", 0.0109, 0.5389, 0.9601], ["O", 0.7835, 0.9319, 0.7008], ["O", 0.4243, 0.6873, 0.74], ["O", 0.1568, 0.5038, 0.8004], ["Ti", 0.177, 0.042, 0.6737], ["O", 0.6574, 0.379, 0.6476], ["O", 0.8431, 0.1444, 0.9611], ["O", 0.5152, 0.9888, 0.9619], ["N", 0.8409, 0.6667, 0.6532], ["O", 0.1358, 0.6201, 0.9051], ["Ti", 0.3084, 0.3644, 0.669], ["Ti", 0.1762, 0.9809, 0.9398], ["O", 0.3839, 0.7803, 0.7952], ["O", 0.8439, 0.3533, 0.7951], ["N", 0.3773, 0.9462, 0.7563], ["O", 0.1442, 0.3358, 0.6464], ["O", 0.1457, 0.0105, 0.8548], ["Ti", 0.5431, 0.9695, 0.7769], ["O", 0.5121, 0.9842, 0.6485], ["O", 0.6994, 0.3546, 0.96], ["O", 0.9914, 0.9902, 0.7954], ["Ti", 0.4816, 0.2968, 0.831], ["O", 0.3067, 0.331, 0.7436], ["O", 0.6859, 0.3795, 0.8381], ["Ti", 0.6638, 0.9848, 0.6699], ["Al", 0.3926, 0.1069, 0.7751], ["O", 0.302, 0.4472, 0.9101], ["Al", 0.9038, 0.6351, 0.7424], ["N", 0.8146, 0.3, 0.7402], ["O", 0.1468, 0.818, 0.9635], ["O", 0.0159, 0.8659, 0.6916], ["O", 0.0299, 0.1424, 0.8987], ["Ti", 0.4905, 0.9536, 0.925], ["O", 0.8339, 0.6628, 0.96], ["N", 0.7357, 0.5134, 0.7595], ["O", 0.4426, 0.7591, 0.9103], ["Ti", 0.0075, 0.6565, 0.671], ["Ti", 0.8483, 0.8278, 0.9399], ["Al", 0.7213, 0.2536, 0.8206], ["Ti", 0.9989, 0.9814, 0.8821], ["O", 0.4955, 0.093, 0.9007], ["N", 0.0009, 0.9911, 0.9554], ["O", 0.7476, 0.1717, 0.8506], ["O", 0.933, 0.5702, 0.708], ["O", 0.4544, 0.5974, 0.7953], ["N", 0.324, 0.5807, 0.8547], ["Ti", 0.6348, 0.5857, 0.7784], ["Ti", 0.9873, 0.1975, 0.9379], ["O", 0.7061, 0.1191, 0.696], ["O", 0.1292, 0.3166, 0.9596], ["O", 0.318, 0.1453, 0.8066], ["N", 0.0001, 0.5065, 0.6517], ["O", 0.3148, 0.655, 0.9592], ["Ti", 0.3715, 0.2283, 0.7194], ["Ti", 0.2989, 0.7151, 0.8778], ["O", 0.4882, 0.495, 0.6465], ["O", 0.9144, 0.2718, 0.9094], ["O", 0.7659, 0.6978, 0.807], ["O", 0.9935, 0.3265, 0.7012], ["Al", 0.9853, 0.4533, 0.7278], ["N", 0.2303, 0.7438, 0.7028], ["Ti", 0.191, 0.7011, 0.9409], ["O", 0.1631, 0.4894, 0.7397], ["Al", 0.1791, 0.4332, 0.8336], ["O", 0.5155, 0.8323, 0.6906], ["O", 0.9932, 0.1324, 0.7398], ["O", 0.3281, 0.6898, 0.647], ["Al", 0.2887, 0.6179, 0.7137], ["O", 0.5508, 0.6207, 0.8995], ["O", 0.6456, 0.7596, 0.8492], ["Ti", 0.0314, 0.9954, 0.756], ["Ti", 0.8404, 0.5059, 0.9444], ["O", 0.2299, 0.0818, 0.9047], ["O", 0.6976, 0.8162, 0.9589], ["O", 0.716, 0.8687, 0.647], ["Ti", 0.6258, 0.8101, 0.8871], ["O", 0.6719, 0.9987, 0.7487], ["N", 0.292, 0.4753, 0.694], ["O", 0.6534, 0.9936, 0.898], ["O", 0.4368, 0.3791, 0.8583], ["Al", 0.9897, 0.3339, 0.6626], ["Ti", 0.6298, 0.4968, 0.6684], ["Ti", 0.626, 0.7746, 0.7169], ["O", 0.2986, 0.166, 0.6462], ["N", 0.0079, 0.8305, 0.9098], ["Al", 0.4031, 0.4942, 0.8778], ["O", 0.4857, 0.3659, 0.6938], ["Ti", 0.2984, 0.9967, 0.8824], ["Ti", 0.9197, 0.2056, 0.8743], ["N", 0.293, 0.882, 0.9188], ["Ti", 0.8589, 0.8388, 0.672], ["O", 0.8451, 0.1768, 0.6479], ["O", 0.669, 0.7242, 0.7515], ["N", 0.197, 0.2001, 0.695]]}, "definitions": "The barrier for holes is the channel's valence edge less the insulator's, and that for electrons is the insulator's conduction edge less the channel's. By our own rule, the glass's valence edge passes over one filled level for every 20 anions, which in oxides usually puts it 0.2 to 0.7 eV under the highest, and with nitrogen can put it further. Its conduction edge passes over up to as many empty levels that are spread over fewer than ten atoms.", "run_times": ["r²SCAN and HSE06 on the channel's crystal (4 atoms): 11 s on 16 vCPUs (Intel Xeon).", "melt, quench and vibrations of the glass with PET-MAD, 6 runs (109 atoms): 1,982 to 2,164 s each on 4 vCPUs (AMD EPYC).", "r²SCAN relaxation of the glass in the DFT code, 6 runs (109 atoms): 242 to 637 s each on 16 vCPUs (AMD EPYC).", "levels of the glass in the DFT code, once with HSE06 and twice with dielectric-dependent PBE0, 6 runs (109 atoms): 271 to 1,607 s each on 16 vCPUs (AMD EPYC, Intel Xeon).", "melt and quench of the insulator on the channel with PET-MAD, 10 runs (299 atoms): 1,176 to 2,366 s each on 16 vCPUs (AMD EPYC).", "r²SCAN relaxation of the stack in the DFT code, 10 runs (389 atoms): 447 to 1,039 s each on 16 vCPUs (AMD EPYC, Intel Xeon)."]}